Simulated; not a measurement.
{"formula": "RbSrYCl6", "space_group": "P-31c", "property": "spin–orbit splittings at the band edges", "method": {"name": "r²SCAN with spin–orbit coupling", "program": "dft", "known_error": "In our tests on 11 semiconductors with no atom heavier than tellurium, r²SCAN's split-off energies were typically 5% under the measured ones (in Carrier and Wei, arXiv:cond-mat/0403409), while its gaps are usually too narrow, and its spin splittings have had only one test against measurement (Sakano et al., arXiv:1205.3005)."}, "notes": ["The bands, and so the gap, were made self-consistent with spin–orbit coupling, with no atom moved.", "The crystal has an inversion, which with time reversal keeps every level twofold, so no band's spins are split.", "Coordinates of k are in the reciprocal axes of the conventional cell.", "The remaining notes are on the crystal's structure and ground state.", "The gap of a halide in r²SCAN+rVV10 is typically 25 to 35% too narrow, by our tests."], "structure": {"cell": {"a": 7.32, "c": 13.058}, "sites": [["Rb", "2b", 0, 0, 0], ["Sr", "2c", "1/3", "2/3", 0.25], ["Y", "2d", "2/3", "1/3", 0.25], ["Cl", "12i", 0.0248, 0.385, 0.634]], "relaxed_in": "r²SCAN+rVV10", "starting_structure": "a calculated one from the Alexandria database"}, "values": {"r²SCAN_gap_without_the_coupling_eV": 5.93, "r²SCAN_gap_with_the_coupling_eV": 5.92, "valence_top_at": "near k = (0.25, 0, 0)", "conduction_bottom_at": "M", "valence_spin_splitting_meV": 0, "valence_spin_splitting_coefficient_α_eV_Å": 0, "conduction_spin_splitting_meV": 0, "conduction_spin_splitting_coefficient_α_eV_Å": 0}, "ground_state": {"method": "r²SCAN+rVV10", "program": "dft", "energy_above_hull_meV_per_atom": 53, "magnetic_order": "none"}, "notes_on_the_results": {"notes": ["Without the coupling, neither edge is a threefold level that lies clear of the other bands, so no split-off energy is given."]}, "run_times": {"this_property": ["r²SCAN single point, 2 runs (18 atoms): 15 s (32 k-points) and 15 s (75 k-points) on 4 vCPUs (AMD EPYC).", "r²SCAN single point with band energies, 2 runs (18 atoms, 32 k-points): 8 s (bands at 24 k-points) and 10 s (bands at 26 k-points) on 16 vCPUs (AMD EPYC).", "r²SCAN+SOC single point with band energies (18 atoms, 32 k-points, with a search for the band edges over many further k-points): 19 s on 16 vCPUs (AMD EPYC).", "Together these used 12 vCPU-minutes."]}}